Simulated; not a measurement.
{"formula": "Y3Mg2Pd3", "space_group": "P6_3/mcm", "property": "optical response and colour of a metal", "method": {"name": "r²SCAN", "program": "dft", "known_error": "In our tests on 21 metals, its reflectance near 633 nm missed the measured one by 4 percentage points in the median, but by 19 to 28 in copper, TiN and AuAl₂, and in an earlier test by 38 in VN."}, "notes": ["The spectrum is that of independent particles, without local fields or spin–orbit coupling. The free electrons' damping isn't calculated, but taken as 0.1 eV. The transitions between bands are smeared by 0.1 eV, and their lifetimes, which would smooth peaks and dips, are left out.", "A reflectance is a flat surface's at normal incidence, and the colour is that of its mirror reflection in daylight. They and ε are means over polarisations. The film is free-standing and has that mean ε, and the sunlight is AM1.5G. The sphere is far smaller than the wavelength, and a value for a range is a mean over photon energy. The dip is the lowest clear local minimum from 390 to 750 nm, and its place is only rough.", "The lowest plasmon is taken as the first energy at which ε₁ rises through zero with an ε₂ under 2, or under 5 if that zero is sharp. The strongest peak of energy loss can lie far higher. Over 8 eV ε₁ often grazes zero, so the plasmon can be many eV wide, and another zero could have counted. Its energy hasn't been tested against measurement."], "values": {"unscreened_plasma_energy_of_free_electrons_eV": 2.76, "polarisation_of_plasmon_and_onset": "none, as they are those of the mean ε", "lowest_plasmon_eV": 11.54, "interband_onset_eV": null, "reflectance_percent": {"450 nm": 43, "550 nm": 60, "633 nm": 61, "650 nm": 61}, "permittivity_at_633_nm": {"ε1": -7.8, "ε2": 16}, "dip_in_reflectance": {"wavelength_nm": 430, "reflectance_percent": 41}, "interband_ε2": {"0.5 eV": 69, "0.75 eV": 65, "1 eV": 52, "1.25 eV": 33, "1.5 eV": 19, "2 eV": 15, "3 eV": 9.4, "5 eV": 5.4}, "plasmonic_quality_−ε1/ε2_at_633_nm": 0.5, "colour_CIELAB": {"L*": 81, "a*": -2, "b*": 15, "C*": 15}, "sunlight_absorbed_by_an_opaque_piece_percent": 37, "daylight_through_a_10_nm_film_percent": 35, "width_of_hyperbolic_range_eV": 0.0, "absorption_of_a_small_sphere_in_water_um2_per_um3": {"400 to 700 nm": 25, "700 to 1350 nm": 5.0}, "mean_interband_ε2_from_800_to_2500_nm": 47}, "structure": {"cell": {"a": 8.33, "c": 5.802}, "sites": [["Y", "6g", 0.2656, 0, 0.25], ["Mg", "4d", "1/3", "2/3", 0], ["Pd", "6g", 0.6041, 0, 0.25]], "relaxed_in": "r²SCAN", "starting_structure": "a calculated one from the Alexandria database"}, "ground_state": {"method": "r²SCAN", "program": "dft", "energy_above_hull_meV_per_atom": 19, "magnetic_order": "none"}, "notes_on_the_results": {"notes": ["The free electrons' plasma energy is 2.76 eV (2.7 across c and 2.8 along c). The mean ε₁ first rises through zero at 0.56 eV, but with an ε₂ of 74 that is too damped to count as a plasmon. The lowest zero that is sharp, or has little loss, is the plasmon at 11.54 eV. By axis, the lowest plasmons are: none under 8 eV (a zero at 0.50 eV is too damped) across c and 5.21 eV (a zero at 0.69 eV is too damped) along c.", "The mean ε₂ of the transitions between bands is already over 1 at 0.3 eV, the lowest energy that is looked at, so no onset is given. A clear window, in which it stays under 1 just above the plasmon, is looked for only where the plasmon lies under 5 eV.", "At 633 nm, depending on the polarisation, it reflects 60% across c and 64% along c, a contrast of 3 points by the unrounded values.", "Between 0.5 and 5 eV, a small sphere of it in water absorbs with its most prominent peak at 2.68 eV, where its cross-section for each volume is 37 μm² per μm³ and ε is −2.7 + 6.3i for the polarisation that absorbs most. By 5 eV that cross-section has risen further, to 93. The sphere's plasmon needs ε₁ near −3.5 and a small ε₂.", "From 0.70 eV to 1.03 eV, ε₁ is negative for one polarisation and positive for another, and that is the widest of several such stretches. But to count as hyperbolic it has to be larger in size than ε₂ in both, and no such range is 0.05 eV wide. Within that stretch it comes nearest at 0.84 eV, where ε is −22 + 64i across c and 12 + 41i along c."]}, "run_times": {"this_property": ["r²SCAN single point with independent-particle optics (16 atoms, 216 k-points, 268 bands, k·p interpolation between the k-points): 3.1 min on 4 vCPUs (AMD EPYC)."]}}